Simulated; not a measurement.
{"formula": "RuRhPt", "space_group": "Pmmn", "property": "orbital make-up of the electronic states", "method": {"name": "r²SCAN, with Löwdin's projections of the states", "program": "our DFT code", "known_error": "In our tests on 61 crystals, our DFT code and VASP agreed within 0.05 eV on a centre and 1 point on a share nine times in ten, but another choice of orbitals often changes a share by 10 to 60% of itself, and typically moves a centre by 0.1 eV, or by 0.3 for an early metal's d and 0.7 for a metal's p."}, "notes": ["Our DFT code projects the states on free atoms' orbitals, made orthogonal by Löwdin's method, and our own script averages over energy, so counts and shares are approximate.", "A shell's centre is the mean energy of the middle 80% of its filled states, over all its element's atoms, and its marks are the means around their 10% and 90% points. Its count includes its share of the bonds, so a formally empty shell has one too.", "Energies are from the Fermi level, and states are counted down to −12 eV. A shell may have gaps between its marks, so its centre is a mean and needn't be a level. Weight in a distant band can pull a mark far out, and the centre too.", "Densities of states are of both spins, and are converged to about 5%, except beside narrow peaks and in dips. Those at the Fermi level are averaged over about 0.1 eV, so beside a steep edge they take in its tail.", "The rest of the states lies in shells that aren't named, such as most elements' outer s, or in no orbital, as between the atoms. Most metals' empty p shells aren't projected on, so their neighbours' counts and shares take in part of that weight.", "These states are calculated without spin–orbit coupling, which would split Pt 5d."], "values": {"filled_shells": {"Ru 4d": {"electrons_per_atom": 7.1, "centre_eV": -3.18, "lower_mark_eV": -6.1, "upper_mark_eV": -0.7}, "Rh 4d": {"electrons_per_atom": 8.2, "centre_eV": -3.0, "lower_mark_eV": -5.8, "upper_mark_eV": -0.7}, "Pt 5d": {"electrons_per_atom": 8.8, "centre_eV": -4.14, "lower_mark_eV": -6.2, "upper_mark_eV": -1.2}}, "states_at_the_fermi_level_per_eV_per_atom": 1.17, "mean_states_per_eV_per_atom_in_ranges_from_the_fermi_level": {"−1.5 to 0 eV": 1.09, "−0.3 to 0 eV": 0.9, "0 to 0.3 eV": 1.43, "0 to 1.5 eV": 1.07}, "shares_at_the_fermi_level_percent": {"Rh 4d": 45, "Ru 4d": 30, "Pt 5d": 20, "the rest": 4}, "states_at_the_fermi_level_per_eV_per_atom_of_its_element": {"Ru 4d": 1.07, "Rh 4d": 1.59, "Pt 5d": 0.71}}, "structure": {"origin_choice": 2, "cell": {"a": 2.712, "b": 3.825, "c": 8.184}, "sites": [["Ru", "2a", 0.25, 0.25, 0.0746], ["Rh", "2a", 0.25, 0.25, 0.4189], ["Pt", "2a", 0.25, 0.25, 0.7516]], "relaxed_in": "r²SCAN", "starting_structure": "a calculated one from the Alexandria database"}, "ground_state": {"method": "r²SCAN", "program": "our DFT code", "energy_above_hull_meV_per_atom": 28, "magnetic_order": "none"}, "notes_on_the_results": {"notes": ["Within 1.5 eV of the Fermi level the density of states, per eV and atom and averaged over about 0.1 eV, is highest (1.51) at +0.20 eV. Within 1.5 eV of the Fermi level it is lowest (0.32) at the upper end of that range."]}, "run_times": {"this_property": ["Our DFT code, r²SCAN single point with density of states (6 atoms, 585 k-points, 3,264-point k-mesh for the density of states): 24 s on 16 vCPUs (Intel Xeon)."]}}